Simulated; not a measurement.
{"formula": "Ba3Sn2P4", "space_group": "P2_1/c", "property": "band gap", "method": {"name": "HSE06, without phonons or spin–orbit coupling, but for the values that name the coupling", "program": "dft", "known_error": "In our tests on 150 semiconductors to which it gave 1 to 4 eV, HSE06 missed the measured gap by 0.3 eV on average, and was up to about 1 eV too narrow in ionic ones."}, "notes": ["HSE06's band edges were sought on its k-mesh, at points where the ground state's bands lie at or near their edges, and where its own levels pointed to a narrower gap. So a place that symmetry doesn't fix is usually taken from those bands, and is only rough.", "The change that spin–orbit coupling makes to the gap is from HSE06 made self-consistent with it.", "Coordinates of k are in the reciprocal axes of the conventional cell."], "structure": {"cell": {"a": 7.915, "b": 19.515, "c": 7.745, "beta": 112.54}, "sites": [["Ba", "4e", 0.2082, 0.1823, 0.0068], ["Ba", "4e", 0.2604, 0.0664, 0.5129], ["Ba", "4e", 0.2633, 0.5597, 0.5092], ["Sn", "4e", 0.2098, 0.6217, 0.0214], ["Sn", "4e", 0.3158, 0.7421, 0.8919], ["P", "4e", 0.0014, 0.553, 0.7528], ["P", "4e", 0.0425, 0.682, 0.2125], ["P", "4e", 0.4933, 0.5647, 0.243], ["P", "4e", 0.4905, 0.2028, 0.7919]], "relaxed_in": "r²SCAN+rVV10", "starting_structure": "a calculated one from the Materials Project"}, "values": {"band_gap_eV": 1.45, "gap_type": "indirect", "valence_top_at": "Γ", "conduction_bottom_at": "near k = (0.5, 0.08, −0.43)", "least_direct_gap_eV": 1.55, "least_direct_gap_at": "Γ", "band_gap_with_spin_orbit_eV": 1.45, "least_direct_gap_with_spin_orbit_eV": 1.55}, "ground_state": {"method": "r²SCAN+rVV10", "program": "dft", "energy_above_hull_meV_per_atom": 0, "band_gap_eV": 1.08, "band_gap_with_spin_orbit_eV": 1.08, "magnetic_order": "none"}, "run_times": {"this_property": ["HSE06 single point with band energies, 2 runs (36 atoms, 6 k-points): 26 s (bands at 1 k-point) and 50 s (bands at 7 k-points) on 32 vCPUs (AMD EPYC).", "HSE06+SOC single point with band energies (36 atoms, 6 k-points, bands at 1 k-point): 2.9 min on 32 vCPUs (AMD EPYC).", "Together these used 2.2 vCPU-hours."]}}